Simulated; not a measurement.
{"formula": "Ti2CoPt2CuAl2", "space_group": "P-4m2", "property": "magnetic ground state among collinear orders", "method": {"name": "r²SCAN", "program": "dft", "known_error": "On metals of V to Ni other than oxides and halides in our tests, it told rightly whether a magnet has a net moment or is an antiferromagnet in 82 of 96, made strong magnets' net moments 14% too large on average, and gave moments to 13 of 22 that have no magnetic order. Its competing phases and elements may have used any of our builds. Put on one zero, their energies agreed within 0.13 meV per atom in nine of ten, but about one magnetic run in fifty ended in another state."}, "notes": ["The moments are spins alone, and a site's is that within a sphere whose radius is about 0.4 of its atom's shortest bond.", "A label such as Pt2 counts that element's sites, in the structure's order.", "The values with spin–orbit coupling rest on a further run, with no atom moved and the spins started along c. All the others leave it out.", "Plain r²SCAN's moments in the antiferromagnetic metals that we tested were about right where the measured ones are large, but 1 to 2 μB too high where those are about 2 μB or less. Plain r²SCAN also gives moments, small or large, to many metals that have no magnetic order."], "caution": "Some of these results are doubtful; see the notes after them.", "values": {"magnetic_order": "antiferromagnetic", "kind_of_order_is_decided_in_this_method": false, "net_moment_μB_per_formula_unit": 0.0, "site_moments_μB": {"Co": [1.71, -1.71], "Pt2": [0.05, -0.05]}, "with_spin_orbit": {"sizes_of_spin_moments_μB": {"Co": 1.71}}, "without_it_on_the_same_k_points": {"sizes_of_spin_moments_μB": {"Co": 1.71}}, "list_of_orders": [{"order": "spins opposed in half of the Co–Co pairs at 4.31 Å and all at 6.09 Å", "energy_meV_per_magnetic_atom": -0.6}, {"order": "parallel spins", "energy_meV_per_magnetic_atom": 0}, {"order": "the ground state's order (spins opposed in half of the Co–Co pairs at 4.31 Å and 2/3 at 6.09 Å)", "energy_meV_per_magnetic_atom": 0.8}, {"order": "spins opposed in none of the Co–Co pairs at 4.31 Å and 1/3 at 6.09 Å", "energy_meV_per_magnetic_atom": 2.7}, {"order": "spins opposed in all of the Co–Co pairs at 4.31 Å and 1/3 at 6.09 Å", "energy_meV_per_magnetic_atom": 5.7}]}, "structure": {"cell": {"a": 4.323, "c": 6.046}, "sites": [["Ti", "2g", 0, 0.5, 0.248], ["Co", "1a", 0, 0, 0], ["Pt", "1b", 0.5, 0.5, 0], ["Pt", "1d", 0, 0, 0.5], ["Cu", "1c", 0.5, 0.5, 0.5], ["Al", "2g", 0, 0.5, 0.7507]], "relaxed_in": "r²SCAN", "starting_structure": "a calculated one from the Open Quantum Materials Database"}, "ground_state": {"method": "r²SCAN", "program": "dft", "energy_above_hull_meV_per_atom": 0}, "notes_on_the_results": {"notes": ["By their coarse meshes of k-points, the list's energies can be several meV off.", "The magnetic order is undecided, since the lowest states are too close to rank with confidence. One of them has a net moment of 2.1 μB per formula unit, and the values are for another. Spins are opposed in half of the Co–Co pairs at 4.32 Å and in none at 6.05 Å. The spins form alternating (100) layers, 4.3 Å apart.", "This is the lowest state found from seven collinear starts. The list's distances and energies, per Co, are from rougher runs with fewer k-points, on the structure relaxed from parallel spins. With the two compared states relaxed and with the full k-points, this state lies 2.6 meV per Co below parallel spins. The order that is lowest in the list ends 1.1 meV per Co above this one. The list leaves out further states, from +10.2 up."]}}